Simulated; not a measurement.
{"formula": "La3Pd2Sn2", "space_group": "Pbcm", "property": "orbital make-up of the electronic states", "method": {"name": "r²SCAN, with Löwdin's projections of the states", "program": "our DFT code", "known_error": "In our tests on 61 crystals, our DFT code and VASP agreed within 0.05 eV on a centre and 1 point on a share nine times in ten, but another choice of orbitals often changes a share by 10 to 60% of itself, and typically moves a centre by 0.1 eV, or by 0.3 for an early metal's d and 0.7 for a metal's p."}, "notes": ["Our DFT code projects the states on free atoms' orbitals, made orthogonal by Löwdin's method, and our own script averages over energy, so counts and shares are approximate.", "A shell's centre is the mean energy of the middle 80% of its filled states, over all its element's atoms, and its marks are the means around their 10% and 90% points. Its count includes its share of the bonds, so a formally empty shell has one too.", "Energies are from the Fermi level, and states are counted down to −12 eV, or −17 for La 5d, Sn 5s and Sn 5p. A shell may have gaps between its marks, so its centre is a mean and needn't be a level. Weight in a distant band can pull a mark far out, and the centre too.", "Densities of states are of both spins, and are converged to about 5%, except beside narrow peaks and in dips. Those at the Fermi level are averaged over about 0.1 eV, so beside a steep edge they take in its tail.", "The rest of the states lies in shells that aren't named, such as most elements' outer s, or in no orbital, as between the atoms. Most metals' empty p shells aren't projected on, so their neighbours' counts and shares take in part of that weight.", "The d shell of La is wide enough to take in part of the neighbours' states, so its weight in the filled states and at the Fermi level can be too high.", "The f shell of La is empty in the free atom, so its count is mixed in from other states, and its weight in the filled states and at the Fermi level depends much on the projection.", "These states are calculated without spin–orbit coupling, which would split Sn 5p."], "caution": "The crystal's structure or ground state is in some doubt; see the notes after the results.", "values": {"filled_shells": {"La 5d": {"electrons_per_atom": 2.1, "centre_eV": -2.05, "lower_mark_eV": -5.5, "upper_mark_eV": -0.3}, "La 4f": {"electrons_per_atom": 0.2, "centre_eV": -1.63, "lower_mark_eV": -4.0, "upper_mark_eV": -0.2}, "Pd 4d": {"electrons_per_atom": 9.3, "centre_eV": -3.36, "lower_mark_eV": -4.1, "upper_mark_eV": -2.3}, "Sn 5s": {"electrons_per_atom": 1.3, "centre_eV": -7.53, "lower_mark_eV": -8.0, "upper_mark_eV": -4.5}, "Sn 5p": {"electrons_per_atom": 2.9, "centre_eV": -2.12, "lower_mark_eV": -4.1, "upper_mark_eV": -0.6}}, "states_at_the_fermi_level_per_eV_per_atom": 0.47, "mean_states_per_eV_per_atom_in_ranges_from_the_fermi_level": {"−1.5 to 0 eV": 0.64, "−0.3 to 0 eV": 0.57, "0 to 0.3 eV": 0.62, "0 to 1.5 eV": 0.87}, "shares_at_the_fermi_level_percent": {"La 5d": 60, "Sn 5p": 15, "Pd 4d": 8, "La 4f": 6, "Sn 5s": 1, "the rest": 11}, "states_at_the_fermi_level_per_eV_per_atom_of_its_element": {"La 5d": 0.65, "La 4f": 0.064, "Pd 4d": 0.13, "Sn 5s": 0.012, "Sn 5p": 0.25}}, "structure": {"cell": {"a": 6.073, "b": 8.773, "c": 13.958}, "sites": [["La", "4d", 0.1361, 0.24, 0.25], ["La", "8e", 0.3429, 0.5997, 0.0985], ["Pd", "8e", 0.1183, 0.5442, 0.5893], ["Sn", "4c", 0.1804, 0.25, 0], ["Sn", "4d", 0.3612, 0.892, 0.25]], "relaxed_in": "r²SCAN", "starting_structure": "a calculated one from the Alexandria database"}, "ground_state": {"method": "r²SCAN", "program": "our DFT code", "energy_above_hull_meV_per_atom": 9, "magnetic_order": "ferromagnetic", "kind_of_order_is_decided_in_this_method": false}, "notes_on_the_results": {"notes": ["Within 1.5 eV of the Fermi level the density of states, per eV and atom and averaged over about 0.1 eV, is highest (1.06) at +0.55 eV. Within 1.5 eV of the Fermi level it is lowest (0.47) at +0.05 eV.", "The remaining notes are on the crystal's structure and ground state.", "The magnetic order is undecided, since a rougher run with opposed spins, which are slight within the atomic spheres, ended near or below parallel spins and wasn't followed up. DFT often gives a metal weak moments that the real one lacks, so this one's may not be real."]}, "run_times": {"this_property": ["Our DFT code, r²SCAN single point with density of states (28 atoms, 72 k-points, 440-point k-mesh for the density of states, spin-polarised): 9.8 min on 16 vCPUs (Intel Xeon)."]}}